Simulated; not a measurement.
{"formula": "NpSb", "space_group": "P4/mmm", "property": "a calculation that gave no result", "of": {"calculation": "small strains"}, "method": {"name": "small strains, for the crystal as relaxed in r²SCAN+rVV10", "program": "The DFT code for the ground state"}, "notes": ["The remaining notes are on the crystal's structure and ground state.", "A real form can lie above another if it is made at high pressure or temperature. DFT can also misrank two forms, as r²SCAN puts rutile above anatase, and hcp Co above bcc.", "A partly filled 5f shell has several states in r²SCAN, and a calculation can end in one that is up to 0.1 eV per atom above the lowest, with another gap and another ranking of the magnetic orders. In our tests, r²SCAN's volumes for metals with moments on uranium, plutonium or americium ran from 6% too small to 15% too large.", "The ground state's moments on neptunium are the spins alone, without the orbital moments that spin–orbit coupling brings. The real moments on neptunium, and their order, may be quite different, and in many such metals they vanish.", "DFT can miss strong correlation in the 5f bands of neptunium, so the real states at the Fermi level may be quite different.", "r²SCAN+rVV10 can give a metal moments that are too large, or that the real one lacks, and can choose the wrong order."], "caution": "The crystal's structure or ground state is in some doubt; see the notes after the results.", "structure": {"cell": {"a": 3.997, "c": 3.439}, "sites": [["Np", "1a", 0, 0, 0], ["Sb", "1d", 0.5, 0.5, 0.5]], "relaxed_in": "r²SCAN+rVV10", "starting_structure": "a calculated one from the Materials Project"}, "ground_state": {"method": "r²SCAN+rVV10", "program": "dft", "energy_above_hull_meV_per_atom": 143, "magnetic_order": "ferromagnetic", "kind_of_order_is_decided_in_this_method": false}, "notes_on_the_results": {"notes": ["A strained cell's electrons did not reach self-consistency.", "The remaining notes are on the crystal's structure and ground state.", "The crystal lies 143 meV per atom above another structure of this formula, a measured one (COD 1538581) in space group Fm-3m.", "The magnetic order is undecided, since the states that were compared may fill their orbitals differently."]}, "run_times": {"this_calculation": ["r²SCAN+rVV10 relaxation in a fixed cell for the elastic constants, 4 runs (8 atoms, 1,377 k-points, spin-polarised, 1 step): 12 to 31 min each on 16 vCPUs (Intel Xeon), summing to 72 min.", "r²SCAN+rVV10 relaxation in a fixed cell for the elastic constants, with its SCF unconverged, 10 runs (8 atoms, 1,377 k-points, spin-polarised): 14 to 44 min each on 16 vCPUs, summing to 4.1 h.", "Together these used 85 vCPU-hours."]}}